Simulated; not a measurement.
{"formula": "Cs2PuCl6", "space_group": "P-3m1", "property": "band gap", "method": {"name": "HSE06, without phonons or spin–orbit coupling", "program": "dft", "known_error": "We have no test on such magnets, and in our tests on four magnetic dioxides of actinides HSE06 missed the measured gap by 0.3 eV on average."}, "notes": ["The least direct gap is taken within one spin.", "Spin–orbit coupling, which is left out, splits a partly filled f shell, and may change this gap markedly.", "The remaining notes are on the crystal's structure and ground state.", "A partly filled 5f shell has several states in r²SCAN, and a calculation can end in one that is up to 0.1 eV per atom above the lowest, with another gap and another ranking of the magnetic orders.", "r²SCAN puts the filled 5f levels of plutonium too high and the empty ones too low, so the real gap may be much wider than r²SCAN's, as it was by 1.5 to 2 eV in our tests of three dioxides.", "r²SCAN+rVV10 can choose the wrong magnetic order, or give one to a crystal that really has none."], "caution": "The crystal's structure or ground state is in some doubt; see the notes after the results.", "structure": {"cell": {"a": 7.413, "c": 5.943}, "sites": [["Cs", "2d", "1/3", "2/3", 0.2638], ["Pu", "1a", 0, 0, 0], ["Cl", "6i", 0.1691, 0.8309, 0.7602]], "relaxed_in": "r²SCAN+rVV10", "starting_structure": "a measured one from the Crystallography Open Database"}, "values": {"band_gap_eV": 2.7, "gap_type": "indirect, but nearly direct", "valence_top_at": "L", "conduction_bottom_at": "M", "least_direct_gap_eV": 2.71, "least_direct_gap_at": "L", "band_gap_with_spin_orbit_eV": null}, "ground_state": {"method": "r²SCAN+rVV10", "program": "dft", "energy_above_hull_meV_per_atom": 0, "band_gap_eV": 1.21, "band_gap_with_spin_orbit_eV": 1.36, "magnetic_order": "ferromagnetic", "kind_of_order_is_decided_in_this_method": false}, "notes_on_the_results": {"notes": ["Both edges belong to the majority spin.", "HSE06 with spin–orbit coupling isn't set up here for magnets. The change that the coupling makes in r²SCAN+rVV10 would leave a gap of 2.85 eV, but what it does to this partly filled shell there needn't hold in HSE06.", "The remaining notes are on the crystal's structure and ground state.", "The ground state's moments on plutonium are the spins alone, without the orbital moments that spin–orbit coupling brings. The real moments on plutonium, and their order, may be quite different, or they may vanish.", "The magnetic order is undecided, since an order that lay near or below parallel spins in rougher runs has no final run on this structure.", "A distortion to a lower symmetry strains the crystal by up to 0.6% and shifts atoms by up to 0.02 Å, which is averaged out in the structure that is given."]}, "run_times": {"this_property": ["HSE06 single point with band energies, 2 runs (9 atoms, 36 k-points, bands at 3 k-points, spin-polarised): 6.9 to 7.0 min each on 16 vCPUs (AMD EPYC).", "PBEsol+U single point, 2 runs (9 atoms, 9 k-points, spin-polarised): 7 to 8 s each on 4 vCPUs (AMD EPYC).", "PBEsol+U search for the lowest filling of the orbitals (9 atoms, 9 k-points, spin-polarised, light settings): 52 s on 4 vCPUs (AMD EPYC).", "Together these used 3.8 vCPU-hours."]}}